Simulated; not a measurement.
{"material": "amorphous Zr₀.₈Y₀.₂O₁.₆₃N₀.₁₈ on GaN", "family": "amorphous insulators on GaN and silicon carbide", "design": {"channel": "GaN", "host": "Zr", "guest": "Y", "share": 0.2, "nitrogen": 0.1}, "what": "one cell of amorphous Zr₀.₈Y₀.₂O₁.₆₃N₀.₁₈", "formula": "Y7Zr28N7O56", "method": "Quenched from the melt with the learned potential PET-MAD, which also gave the vibrations, and relaxed with its cell in r²SCAN (our DFT code). The gap with vibrations is from one snapshot, so its difference from the gap at rest is noisy. A gap is at Γ. It passes over one filled level for every 20 anions, and up to as many empty ones that are spread over fewer than ten atoms. The optical permittivity is from r²SCAN in VASP.", "check_against_measurements": {"summary": "Barriers for holes were compared with 18 photoemission values from three groups, mostly of simple oxides on GaN. A change of insulator within one group's values was 0.63 eV off, against 1.03 eV for predicting no change, but among the metal oxides alone it was hardly better than predicting no change. Barriers for electrons failed the same check (1.6 eV off, no better than no change), and oxynitrides, the interface's own dipole and the other properties are unchecked.", "properties": {"barrier for holes": {"bar": "missed, with an error in a change of 0.63 eV, where 0.5 was allowed and predicting no change gives 1.03", "least_change_taken_as_resolved": "0.65 eV"}}, "failed": {"barrier for electrons": "an error in a change of 1.63 eV, against a bar of 0.50 and 1.60 for predicting no change"}}, "known_limit": "Against 12 measured cases on GaN and SiC, ten of this method's conduction edges were within about 0.8 eV, as often high as low. MgO's was about 3 eV too low, and that of an oxide of Al and Ti 1.5 eV too high. So a change in the barrier for electrons between insulators was no better than predicting none.", "caveats": ["By our own rule, a cell is partly crystallised if its cations' strongest Bragg peak is over half a perfect crystal's. Glassy ones have 0.15 to 0.4 of it, and some lie between.", "The hybrid's gaps of these glasses can miss those of real films by about 2 eV either way. Silica's is 9.9 eV against a measured 8.9 (Afanas'ev and Stesmans, 2000), and MgO's barriers on GaN are 2.3 eV for holes and 0.1 for electrons, against a measured 1.2 and 2.8 (Supardan and colleagues, 2019)."], "quench_ps": 13.8, "partly_crystallised": false, "density_g_cm3": 5.082, "optical_permittivity_zz": 4.611, "gap_ev": {"r2scan": 3.121, "hse06": 4.02, "dielectric_dependent_pbe0": 4.498, "dielectric_dependent_pbe0_with_vibrations": 4.281}, "cations": {"Y": {"anions_around": 6.857, "median_bond_angstrom": 2.312}, "Zr": {"anions_around": 6.286, "median_bond_angstrom": 2.129}}, "largest_force_left_ev_angstrom": 0.054, "structure_from_learned_potential": {"lattice_angstrom": [[11.079, 0.0, 0.0], [0.0, 11.079, 0.0], [0.0, 0.0, 11.079]], "sites_fractional": [["O", 0.1185, 0.7767, 0.725], ["Zr", 0.9834, 0.761, 0.0353], ["Y", 0.5029, 0.5136, 0.9498], ["N", 0.4387, 0.125, 0.6989], ["Zr", 0.6682, 0.602, 0.442], ["Zr", 0.0937, 0.2294, 0.8238], ["O", 0.7577, 0.2163, 0.9212], ["O", 0.3147, 0.4832, 0.4332], ["Zr", 0.164, 0.3827, 0.3842], ["O", 0.9783, 0.321, 0.7183], ["O", 0.6185, 0.4779, 0.3264], ["O", 0.5286, 0.8427, 0.0304], ["O", 0.7302, 0.2286, 0.6745], ["N", 0.7189, 0.104, 0.1238], ["Zr", 0.3575, 0.4216, 0.6114], ["Zr", 0.2377, 0.7285, 0.8605], ["O", 0.2616, 0.3229, 0.7734], ["O", 0.2979, 0.7643, 0.0506], ["O", 0.1352, 0.0805, 0.7046], ["Y", 0.5064, 0.9419, 0.7791], ["O", 0.8572, 0.7292, 0.8885], ["Zr", 0.0195, 0.0894, 0.3631], ["O", 0.5859, 0.4329, 0.1131], ["O", 0.8227, 0.8493, 0.1007], ["O", 0.9285, 0.9198, 0.3662], ["O", 0.4542, 0.8161, 0.5973], ["O", 0.8084, 0.6185, 0.3207], ["O", 0.7044, 0.7981, 0.5174], ["O", 0.7078, 0.016, 0.409], ["Zr", 0.5126, 0.6655, 0.6946], ["N", 0.3615, 0.9827, 0.1575], ["Zr", 0.5479, 0.022, 0.0837], ["O", 0.4967, 0.1958, 0.1665], ["Zr", 0.0879, 0.6222, 0.6189], ["N", 0.9553, 0.095, 0.8792], ["O", 0.3131, 0.8964, 0.8301], ["O", 0.9445, 0.5806, 0.7294], ["Zr", 0.4247, 0.7993, 0.1878], ["Y", 0.9979, 0.6782, 0.3506], ["O", 0.9205, 0.1129, 0.5206], ["O", 0.5252, 0.336, 0.5748], ["Zr", 0.83, 0.9353, 0.5269], ["Zr", 0.2674, 0.9696, 0.9931], ["O", 0.3747, 0.8501, 0.3646], ["Zr", 0.9236, 0.316, 0.5489], ["Zr", 0.3615, 0.119, 0.2859], ["O", 0.6709, 0.9816, 0.9042], ["Zr", 0.6707, 0.4085, 0.693], ["O", 0.2251, 0.1435, 0.9409], ["O", 0.5916, 0.9156, 0.2395], ["Zr", 0.5531, 0.8942, 0.4352], ["Zr", 0.901, 0.1888, 0.0379], ["O", 0.3528, 0.4792, 0.0688], ["N", 0.4573, 0.0784, 0.4404], ["O", 0.3543, 0.6351, 0.2572], ["O", 0.2518, 0.2866, 0.5363], ["Zr", 0.3491, 0.6798, 0.4387], ["Zr", 0.3839, 0.213, 0.8541], ["O", 0.168, 0.6947, 0.4642], ["Zr", 0.643, 0.2724, 0.0578], ["O", 0.4976, 0.4798, 0.7466], ["O", 0.6868, 0.5955, 0.6376], ["Zr", 0.5693, 0.1568, 0.5709], ["O", 0.5212, 0.3074, 0.9185], ["Y", 0.2015, 0.5899, 0.1255], ["O", 0.8955, 0.5848, 0.0813], ["Zr", 0.0421, 0.9443, 0.784], ["Y", 0.4356, 0.4323, 0.2461], ["O", 0.1958, 0.0727, 0.383], ["Y", 0.9194, 0.49, 0.9064], ["Zr", 0.746, 0.5244, 0.1693], ["Zr", 0.8223, 0.7181, 0.7025], ["O", 0.6557, 0.0073, 0.6449], ["O", 0.0127, 0.2722, 0.382], ["O", 0.289, 0.2908, 0.276], ["O", 0.9493, 0.0907, 0.1945], ["Zr", 0.7811, 0.9768, 0.2338], ["O", 0.4423, 0.0566, 0.9377], ["N", 0.1011, 0.8817, 0.9522], ["Zr", 0.6976, 0.7906, 0.9689], ["O", 0.6487, 0.6383, 0.0535], ["N", 0.8727, 0.9158, 0.7104], ["O", 0.0727, 0.7464, 0.1876], ["O", 0.0484, 0.4629, 0.5205], ["Y", 0.2791, 0.0975, 0.5698], ["O", 0.4152, 0.673, 0.8497], ["O", 0.8053, 0.3517, 0.114], ["O", 0.016, 0.3193, 0.9693], ["O", 0.6415, 0.767, 0.7884], ["O", 0.4788, 0.5815, 0.5348], ["O", 0.7808, 0.4171, 0.5335], ["O", 0.1028, 0.5128, 0.2773], ["Zr", 0.7805, 0.0817, 0.7916], ["O", 0.2614, 0.5773, 0.6738], ["O", 0.104, 0.6247, 0.9497], ["O", 0.9332, 0.7294, 0.5474], ["O", 0.7295, 0.4638, 0.8521], ["O", 0.5521, 0.7187, 0.3577]]}, "structure_after_r2scan": {"lattice_angstrom": [[10.971, -0.094, 0.273], [-0.094, 11.16, -0.062], [0.273, -0.062, 11.137]], "sites_fractional": [["O", 0.1229, 0.7737, 0.7283], ["Zr", 0.9801, 0.7553, 0.039], ["Y", 0.5055, 0.5154, 0.9448], ["N", 0.4438, 0.1195, 0.697], ["Zr", 0.6665, 0.6074, 0.4374], ["Zr", 0.0974, 0.2226, 0.8236], ["O", 0.7686, 0.2256, 0.9157], ["O", 0.3221, 0.4783, 0.4279], ["Zr", 0.1627, 0.3817, 0.3901], ["O", 0.9787, 0.3147, 0.7275], ["O", 0.6126, 0.4854, 0.3194], ["O", 0.5275, 0.8494, 0.0295], ["O", 0.7398, 0.2377, 0.6695], ["N", 0.7229, 0.1081, 0.1206], ["Zr", 0.3601, 0.4198, 0.6079], ["Zr", 0.2359, 0.7327, 0.8644], ["O", 0.2668, 0.3152, 0.7688], ["O", 0.2969, 0.7657, 0.0568], ["O", 0.134, 0.0701, 0.7086], ["Y", 0.5132, 0.9429, 0.7815], ["O", 0.866, 0.7605, 0.8845], ["Zr", 0.0186, 0.0907, 0.3664], ["O", 0.585, 0.4349, 0.1047], ["O", 0.8183, 0.8508, 0.1073], ["O", 0.9203, 0.9273, 0.3663], ["O", 0.4609, 0.8195, 0.603], ["O", 0.8096, 0.619, 0.3125], ["O", 0.7008, 0.8004, 0.506], ["O", 0.6987, 0.026, 0.4155], ["Zr", 0.5102, 0.6677, 0.6931], ["N", 0.3597, 0.9855, 0.1604], ["Zr", 0.5501, 0.0253, 0.0832], ["O", 0.4991, 0.1994, 0.1661], ["Zr", 0.0897, 0.6191, 0.6233], ["N", 0.9549, 0.0873, 0.8864], ["O", 0.3215, 0.8975, 0.8375], ["O", 0.9413, 0.5807, 0.7405], ["Zr", 0.4188, 0.8021, 0.1865], ["Y", 0.9987, 0.6682, 0.3573], ["O", 0.9171, 0.1132, 0.5265], ["O", 0.5295, 0.33, 0.5716], ["Zr", 0.8201, 0.9395, 0.531], ["Zr", 0.2664, 0.972, 0.997], ["O", 0.3703, 0.846, 0.3681], ["Zr", 0.9172, 0.31, 0.5592], ["Zr", 0.3611, 0.1203, 0.2892], ["O", 0.6763, 0.9857, 0.9033], ["Zr", 0.6663, 0.4119, 0.686], ["O", 0.2259, 0.141, 0.9389], ["O", 0.5917, 0.921, 0.2384], ["Zr", 0.5466, 0.8927, 0.4319], ["Zr", 0.9013, 0.1852, 0.0431], ["O", 0.3514, 0.4749, 0.0661], ["N", 0.4557, 0.0789, 0.4407], ["O", 0.3536, 0.6339, 0.2532], ["O", 0.2526, 0.2852, 0.535], ["Zr", 0.3515, 0.6717, 0.4352], ["Zr", 0.3885, 0.2114, 0.8513], ["O", 0.1691, 0.6885, 0.4659], ["Zr", 0.6433, 0.2759, 0.0499], ["O", 0.4925, 0.4805, 0.7422], ["O", 0.6861, 0.5992, 0.6335], ["Zr", 0.5771, 0.1533, 0.5632], ["O", 0.5251, 0.3083, 0.9127], ["Y", 0.2012, 0.5882, 0.1237], ["O", 0.8857, 0.5853, 0.059], ["Zr", 0.0359, 0.9362, 0.7916], ["Y", 0.4309, 0.4303, 0.2392], ["O", 0.1943, 0.0709, 0.3884], ["Y", 0.9105, 0.4645, 0.9009], ["Zr", 0.7392, 0.5285, 0.1635], ["Zr", 0.8241, 0.7162, 0.7066], ["O", 0.6669, 0.0148, 0.6497], ["O", 0.0101, 0.2715, 0.3896], ["O", 0.2848, 0.287, 0.2761], ["O", 0.9486, 0.0967, 0.1994], ["Zr", 0.78, 0.9833, 0.2361], ["O", 0.4485, 0.0631, 0.9402], ["N", 0.1043, 0.8769, 0.9572], ["Zr", 0.6993, 0.7951, 0.9713], ["O", 0.6419, 0.6452, 0.0552], ["N", 0.8751, 0.9171, 0.7042], ["O", 0.0635, 0.737, 0.1898], ["O", 0.051, 0.4577, 0.5314], ["Y", 0.2809, 0.0988, 0.5721], ["O", 0.4105, 0.6699, 0.8503], ["O", 0.8039, 0.3583, 0.1047], ["O", 0.0226, 0.3127, 0.9705], ["O", 0.6415, 0.7637, 0.7926], ["O", 0.4815, 0.581, 0.5334], ["O", 0.785, 0.4207, 0.5317], ["O", 0.1055, 0.508, 0.2813], ["Zr", 0.7868, 0.0882, 0.7906], ["O", 0.2641, 0.5735, 0.666], ["O", 0.1083, 0.6245, 0.9531], ["O", 0.9333, 0.7177, 0.5513], ["O", 0.7191, 0.4679, 0.8475], ["O", 0.5489, 0.7192, 0.3566]]}, "run_times": ["r²SCAN and HSE06 on the channel's crystal in our DFT code (4 atoms): 11 s on 16 vCPUs (Intel Xeon).", "melt, quench and vibrations of the glass with PET-MAD, 6 runs (98 atoms): 2,125 to 4,148 s each on 4 vCPUs (AMD EPYC).", "r²SCAN relaxation of the glass in our DFT code, 6 runs (98 atoms): 139 to 574 s each on 16 vCPUs (Intel Xeon).", "levels of the glass in our DFT code, once with HSE06 and twice with dielectric-dependent PBE0, 6 runs (98 atoms): 274 to 1,052 s each on 16 vCPUs (Intel Xeon).", "melt and quench of the insulator on the channel with PET-MAD, 10 runs (289 atoms): 1,428 to 4,522 s each on 16 vCPUs (AMD EPYC).", "r²SCAN relaxation of the stack in our DFT code, 10 runs (379 atoms): 509 to 1,255 s each on 16 vCPUs (Intel Xeon)."]}